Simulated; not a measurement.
{"formula": "KLiSbCl6", "space_group": "P-31c", "property": "relaxed structure and formation energy", "method": {"name": "r²SCAN+rVV10", "program": "dft"}, "notes": ["A learned potential took the relaxation's first steps, and DFT finished it. No distortion of lower symmetry was looked for, except any that an order of spins or orbitals brings, so the crystal may be unstable against one.", "The values with spin–orbit coupling rest on a further run, with no atom moved and the spins started along c. All the others leave it out.", "The hull is built from a list of measured and predicted phases of these elements, in the same method. Most of those were relaxed by a learned potential and then loosely by DFT, which in a few left the potential's cell as it was.", "The formation energy is relative to bcc K, bcc Li, rhombohedral Sb and Cl₂ molecules.", "Our list of phases has no other structure of this formula, so none was compared.", "r²SCAN+rVV10 can choose the wrong magnetic order, or give one to a crystal that really has none."], "caution": "Some of these results are doubtful; see the notes after them.", "values": {"formation_energy_eV_per_atom": -1.511, "energy_above_hull_meV_per_atom": 65, "cohesive_energy_eV_per_atom": 2.98, "band_gap_eV": 0.27, "gap_is_direct": false, "least_direct_gap_eV": 2.0, "density_g_per_cm3": 2.53, "volume_Å3_per_atom": 27.76, "magnetic_order": "ferromagnetic", "kind_of_order_is_decided_in_this_method": false, "net_moment_μB_per_formula_unit": 1.0, "formation_energy_with_spin_orbit_eV_per_atom": -1.506, "band_gap_with_spin_orbit_eV": 0.27, "dimensions_of_bonding": 3, "is_polar": false, "nearest_neighbours_Å": {"Sb–Cl": 2.52, "Li–Cl": 2.55, "K–Cl": 3.08}, "neighbours": {"K": "6 Cl at 3.08 Å [KCl₆ octahedron, angles 86 to 94°]", "Li": "6 Cl at 2.55 Å [LiCl₆ octahedron, angles 83 to 96°]", "Sb": "6 Cl at 2.52 Å [SbCl₆ octahedron, angles 84 to 96°]", "Cl": "1 Sb at 2.52 Å, 1 Li at 2.55 Å and 1 K at 3.08 Å"}, "shortest_distances_of_other_pairs_Å": {"Li–Sb": 3.79}, "lowest_mixture_of_other_formulas": [{"formula": "KSbCl6", "space_group": "C2/c", "share_of_atoms": 0.444, "formation_energy_eV_per_atom": -1.339, "structure_is_from": "the Materials Project"}, {"formula": "LiCl", "space_group": "Fm-3m", "share_of_atoms": 0.222, "formation_energy_eV_per_atom": -2.126, "structure_is_from": "the Materials Project"}, {"formula": "K2SbCl5", "space_group": "P2_1/c", "share_of_atoms": 0.222, "formation_energy_eV_per_atom": -1.736, "structure_is_from": "the Materials Project"}, {"formula": "SbCl3", "space_group": "Pnma", "share_of_atoms": 0.111, "formation_energy_eV_per_atom": -1.099, "structure_is_from": "the Materials Project"}], "energy_above_that_mixture_meV_per_atom": 65}, "structure": {"cell": {"a": 6.558, "c": 13.415}, "sites": [["K", "2b", 0, 0, 0], ["Li", "2c", "1/3", "2/3", 0.25], ["Sb", "2d", "2/3", "1/3", 0.25], ["Cl", "12i", 0.0029, 0.3707, 0.6416]], "relaxed_in": "r²SCAN+rVV10", "before_relaxation": {"source": "a calculated one from the Alexandria database", "space_group": "P-31c", "cell": {"a": 6.703, "c": 13.969}, "sites": [["K", "2b", 0, 0, 0], ["Li", "2c", "1/3", "2/3", 0.25], ["Sb", "2d", "2/3", "1/3", 0.25], ["Cl", "12i", 0.0058, 0.3743, 0.6451]]}}, "notes_on_the_results": {"notes": ["Through its 6 Cl, Li shares edges with 3 Sb. Through its 6 Cl, Sb shares edges with 3 Li. That count leaves out K.", "The magnetic order is undecided, since the lowest states are too close to rank with confidence.", "The gap depends on the order: in r²SCAN+rVV10 and on the same k-points, another state, with opposed spins and no net moment, has a gap that is 0.09 eV wider.", "The band gap runs from the top of the valence bands at M in the majority spin to the bottom of the conduction bands at Γ in the other. The least direct gap within one spin lies at Γ.", "In r²SCAN+rVV10, a gap as narrow as this crystal's is often half the real one, or less.", "By the formula's charges, its Sb has a partly filled s shell, so in the real crystal those ions may split into two valences, and have no moments. In our tests the lowest forms of BaBiO₃, SrBiO₃ and BiO₂ had two Bi sites and no moments."], "on_the_method": {"known_error": "On compounds with a large volume per atom in our tests, it missed measured formation enthalpies by 0.06 eV per atom and volumes by 1.7% on average. Its competing phases and elements may have used any of our builds. Put on one zero, their energies agreed within 0.13 meV per atom in nine of ten, but about one magnetic run in fifty ended in another state."}}, "run_times": {"relaxation_and_ground_state": ["The learned potential PET-MAD, first guess at the structure, which DFT may not use (18 atoms): 13 s on 4 vCPUs (Intel Xeon).", "r²SCAN+rVV10 single point, 2 runs (18 atoms): 12 s (48 k-points, light settings) and 19 s (32 k-points, spin-polarised) on 4 vCPUs (Intel Xeon).", "r²SCAN+rVV10 single point, 10 runs (spin-polarised): from 5 s (18 atoms, 100 k-points, light settings) to 41 s (18 atoms, 108 k-points) on 16 vCPUs, summing to 2.6 min.", "r²SCAN+rVV10 relaxation (18 atoms, 48 k-points, spin-polarised, 6 steps): 25 s on 16 vCPUs (Intel Xeon).", "r²SCAN+rVV10 single point with band energies, 3 runs (18 atoms, spin-polarised): from 9 s (108 k-points, bands at 36 k-points) to 20 s (108 k-points, bands at 9 k-points) on 16 vCPUs, summing to 48 s.", "r²SCAN+rVV10+SOC single point with band energies (18 atoms, 32 k-points, bands at 12 k-points): 39 s on 16 vCPUs (Intel Xeon).", "Together these used 75 vCPU-minutes."]}}